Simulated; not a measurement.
{"material": "amorphous W₅₂Nb₄₈", "family": "amorphous metals", "design": {"base": "W", "second": "Nb", "second_percent": 48, "third": null, "third_percent": 0, "fourth": null, "fourth_percent": 0}, "nominal_atomic_percent": {"Nb": 48.0, "W": 52.0}, "method": "The learned potential PET-MAD-S 1.6 cooled 6 melts of about 100 atoms (starting temperature 2800 to 3000 K) at 23 to 210 K/ps, with its pressure corrected to DFT's, to 45% of their starting temperature, and then to 300 K in a few ps. r²SCAN then relaxed each glass's atoms and volume at 0 K. So fast a quench leaves more disorder than a real glass has, and the composition may really crystallise or unmix. VASP then calculated the cells in r²SCAN at one k-point, without spin. A cell counts as relaxed if no force is over 0.15 eV/Å. For the moduli, our DFT code relaxed the atoms of each cell further, to a tolerance of 0.01 eV/Å, in r²SCAN at one k-point, at VASP's volume and with spin treated as in VASP. In the cells that gave moduli, no atom moved by more than 0.09 Å. Our DFT code then relaxed the atoms again under each of six strains, at ±1%. A cell gives no moduli if an atom then moves by over 0.15 Å. The cells that stay elastic may be stiffer than the others. A standard error from two or three cells can be far too small. One k-point is coarse for a metal, so a finer mesh could move the moduli either way. The moduli are Voigt's averages, an upper bound. Neighbours are counted within the mean of their solid-angle shells, and their means are over the atoms. The mean bond length averages each kind of bond's median. The formation energy is from the elements' crystals and molecules, whose runs had their own cutoff and k-meshes, with no correction.", "check_against_measurements": {"summary": "Against measurements on amorphous metals, this method's mean error, and its root-mean-square error in a change, were: density 3% high and 9% (31 cases); Young's modulus 9% low and 17% (58 cases, and 2 with no value). Over amorphous materials of all sorts, they were 1% high and 2% for 50 bond lengths, and 1% high and 13% for 53 coordination numbers. No formation energy or thermal conductivity was compared. Magnetisations were compared almost only for alloys rich in Fe, Co and Ni. The spins start parallel, so a dilute alloy can keep a moment here and really be no ferromagnet, as Co₄₅Y₅₅ did, with 0.12 T. Moduli for which DFT relaxed the atoms under strain, as here, weren't compared with measurements. In those that were, a learned potential proposed how the atoms shift, which relaxes them less fully, and so gives stiffer values. So this record's method is probably further below measured moduli, on average, than that comparison shows.", "properties": {"density": {"bar": "missed, with an error in a change of 9%, against a bar of 5.5% and 80% for predicting no change", "least_change_taken_as_resolved": "10%"}, "Young's modulus": {"bar": "unchecked", "least_change_taken_as_resolved": "22%"}}}, "density_g_per_cm3": {"mean": 13.314, "standard_error": 0.003, "cells": 6}, "youngs_modulus_gpa": {"mean": 131.442, "standard_error": 2.7, "cells": 3}, "mean_coordination": {"mean": 12.857, "standard_error": 0.017, "cells": 6}, "mean_bond_length_angstrom": {"mean": 2.948, "standard_error": 0.003, "cells": 6}, "formation_energy_ev_per_atom": {"mean": 0.294, "standard_error": 0.008, "cells": 6}, "reuss_lower_bound_on_youngs_modulus_gpa": 127.13, "neighbours": {"Nb": {"Nb": {"number": 6.514, "median_distance_angstrom": 3.035}, "W": {"number": 6.608, "median_distance_angstrom": 2.96}}, "W": {"Nb": {"number": 6.099, "median_distance_angstrom": 2.96}, "W": {"number": 6.513, "median_distance_angstrom": 2.846}}}, "notes_on_the_results": {"remarks": ["4 of the 6 melts showed Bragg peaks at first, and ended amorphous only when cooled again, faster.", "Cell 3 gave no elastic constants. An atom moved by over 0.15 Å under a strain of 1%, which doesn't count as elastic.", "Cell 4 gave no elastic constants. An atom moved by over 0.15 Å under a strain of 1%, which doesn't count as elastic.", "Cell 6 gave no elastic constants. An atom moved by over 0.15 Å under a strain of 1%, which doesn't count as elastic."]}, "run_times": ["tight r²SCAN relaxation in our DFT code, 6 runs (100 atoms): 20 to 118 s each on 16 vCPUs (AMD EPYC, Intel Xeon).", "r²SCAN relaxations in our DFT code at a strain of each sign, 23 runs (100 atoms): 49 to 187 s each on 16 vCPUs (AMD EPYC, Intel Xeon)."]}